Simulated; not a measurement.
{"formula": "C9H6Br3N", "space_group": "P-1", "property": "spin–orbit splittings at the band edges", "method": {"name": "r²SCAN with spin–orbit coupling", "program": "dft", "known_error": "In our tests on 11 semiconductors with no atom heavier than tellurium, r²SCAN's split-off energies were typically 5% under the measured ones (in Carrier and Wei, arXiv:cond-mat/0403409), while its gaps are usually too narrow, and its spin splittings have had only one test against measurement (Sakano et al., arXiv:1205.3005)."}, "notes": ["The bands, and so the gap, were made self-consistent with spin–orbit coupling, with no atom moved.", "The crystal has an inversion, which with time reversal keeps every level twofold, so no band's spins are split.", "Coordinates of k are in the reciprocal axes of the conventional cell.", "The remaining notes are on the crystal's structure and ground state.", "In a crystal of molecules, the gap in r²SCAN+rVV10 was typically 35 to 45% narrower than by G₀W₀ in our tests."], "structure": {"cell": {"a": 7.506, "b": 7.974, "c": 9.621, "alpha": 67.79, "beta": 66.43, "gamma": 73.61}, "sites": [["C", "2i", 0.1298, 0.3469, 0.1271], ["C", "2i", 0.1648, 0.2017, 0.4597], ["C", "2i", 0.1959, 0.1083, 0.604], ["C", "2i", 0.2134, 0.1022, 0.3549], ["C", "2i", 0.2676, 0.0161, 0.1445], ["C", "2i", 0.2719, 0.9201, 0.6431], ["C", "2i", 0.2921, 0.9128, 0.3912], ["C", "2i", 0.3205, 0.8212, 0.5381], ["C", "2i", 0.3241, 0.8633, 0.2548], ["H", "2i", -0.0255, 0.3843, 0.1911], ["H", "2i", 0.1059, 0.3464, 0.4308], ["H", "2i", 0.1471, 0.3572, 0.0066], ["H", "2i", 0.215, 0.4412, 0.1217], ["H", "2i", 0.269, 0.0328, 0.0275], ["H", "2i", 0.381, 0.6768, 0.5689], ["N", "2i", 0.2002, 0.1609, 0.2057], ["Br", "2i", 0.1348, 0.2454, 0.7447], ["Br", "2i", 0.31, 0.7953, 0.8432], ["Br", "2i", 0.4211, 0.6287, 0.23]], "relaxed_in": "r²SCAN+rVV10", "starting_structure": "a measured one from the Crystallography Open Database"}, "values": {"r²SCAN_gap_without_the_coupling_eV": 3.1, "r²SCAN_gap_with_the_coupling_eV": 3.1, "valence_top_at": "zone-boundary point k = (0.5, 0.5, 0.5)", "conduction_bottom_at": "zone-boundary point k = (0.5, 0.5, 0)", "valence_spin_splitting_meV": 0, "valence_spin_splitting_coefficient_α_eV_Å": 0, "conduction_spin_splitting_meV": 0, "conduction_spin_splitting_coefficient_α_eV_Å": 0}, "ground_state": {"method": "r²SCAN+rVV10", "program": "dft", "energy_above_hull_meV_per_atom": 279, "magnetic_order": "none"}, "notes_on_the_results": {"notes": ["Without the coupling, neither edge is a threefold level that lies clear of the other bands, so no split-off energy is given."]}, "run_times": {"this_property": ["r²SCAN single point, 2 runs (38 atoms): 8 s (3×3×3 k-mesh) and 31 s (100 k-points) on 16 vCPUs (Intel Xeon).", "r²SCAN single point with band energies, 2 runs (38 atoms, 3×3×3 k-mesh): 14 s (bands at 45 k-points) and 28 s (bands at 106 k-points) on 16 vCPUs (Intel Xeon).", "r²SCAN+SOC single point with band energies (38 atoms, 3×3×3 k-mesh, with a search for the band edges over many further k-points): 34 s on 16 vCPUs (Intel Xeon).", "Together these used 31 vCPU-minutes."]}}